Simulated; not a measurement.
{"formula": "CsSmGeSe4", "space_group": "P2_12_12_1", "property": "the gap in a hybrid whose share of exact exchange follows the crystal's screening", "method": {"name": "a dielectric-dependent hybrid, starting from the crystal as relaxed in r²SCAN+rVV10", "program": "dft", "run_in": "DD-r²SCANH", "in_general": "DD-r²SCANH is r²SCAN with a share 1/ε∞ of exact exchange at every range. Elements beyond Ni bring spin–orbit coupling, except beside some lanthanides. Zero-point motion, narrowing wide gaps by up to 1 eV, is omitted. Allowing for both, over 39 solids (Riemelmoser et al., 2026, Nat. Commun. 17, 8323) its mean error was 0.1 eV for gaps under 4.5 eV and 0.4 above. HSE06 rivals it only below 2 eV. The DFT code gives the permittivity and the levels, and our own scripts find the band edges among them.", "caveats": ["This hybrid has no fitted number, but its authors chose r²SCAN as its base by agreement with measured band gaps, and this crystal may have been among those compared.", "Our PAW files hold the 4f electrons of Sm in the core, as those of a trivalent ion, so its 4f moments and levels are left out unless a method treats that shell by name."]}, "notes": ["The 4f electrons of Sm are held in the core, so this is the gap between the other bands, and any 4f level inside it is missed. The hybrid's stated error wasn't measured on such crystals.", "The DFT code can't include spin–orbit coupling with that core."], "values": {"band_gap_by_DD-r²SCANH_in_eV": 3.12, "excess_of_the_least_direct_gap_over_the_band_gap_by_DD-r²SCANH_in_eV": 0.06, "electronic_permittivity_by_r²SCAN": 5.31}, "structure": {"cell": {"a": 6.713, "b": 7.075, "c": 18.255}, "sites": [["Cs", "4a", -0.0012, 0.0085, 0.0304], ["Sm", "4a", 0.2066, 0.5165, 0.7265], ["Ge", "4a", 0.2113, 0.0186, 0.336], ["Se", "4a", 0.0541, 0.7385, 0.8568], ["Se", "4a", 0.0636, 0.5154, 0.0867], ["Se", "4a", 0.0953, 0.2574, 0.8498], ["Se", "4a", 0.1037, 0.0812, 0.2161]], "relaxed_in": "r²SCAN+rVV10", "starting_structure": "a measured one from the Crystallography Open Database"}, "notes_on_the_results": {"notes": ["The DFT code calculated the crystal as relaxed in r²SCAN+rVV10, with no atom moved, in the dielectric-dependent hybrid DD-r²SCANH, which here is r²SCAN with 18.8% exact exchange at every range.", "That share is the inverse of the electronic permittivity, which by perturbation theory in r²SCAN is 5.31, the mean of the principal values 4.36, 5.76 and 5.81.", "Band gap in DD-r²SCANH, without spin–orbit coupling: 3.12 eV, indirect, from Γ to the zone-boundary point k = (0.5, 0, 0). The least direct gap is 3.18 eV, at Γ. Here k is in the reciprocal axes of the conventional cell."]}, "run_times": {"this_calculation": ["r²SCAN DFPT permittivity and Born charges with their ground state (28 atoms, 18 k-points, 4×4×4 k-mesh for the field's response in a reduced basis): 20 min on 16 vCPUs (Intel Xeon).", "r²SCAN-based global hybrid single point with band energies (28 atoms, 12 k-points, bands at 7 k-points): 9.6 min on 32 vCPUs (AMD EPYC).", "Together these used 10 vCPU-hours."]}}